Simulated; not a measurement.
{"formula": "Sr2AgSb2", "space_group": "C2/m", "property": "plasma frequency and Fermi velocity", "method": {"name": "r²SCAN+rVV10", "program": "The DFT code and BoltzTraP2 26.3.1", "known_error": "In our tests on 28 metals, its plasma frequencies missed the measured ones by 13% in the median and were mostly too high, most of all in the magnets Fe and FeSn, at 1.7 and 2.6 times the measured."}, "notes": ["BoltzTraP2 interpolated the bands from 516 irreducible k-points. The sums over the Fermi surface are at 300 K, without spin–orbit coupling. The plasma frequency is Drude's, unscreened. All electrons are taken to have one mean free path λ, which isn't calculated. Correlations that make electrons heavier are left out."], "caution": "Some of these results are doubtful; see the notes after them.", "structure": {"cell": {"a": 12.184, "b": 4.68, "c": 11.872, "beta": 113.36}, "sites": [["Sr", "4i", 0.0787, 0, 0.4024], ["Sr", "4i", 0.3112, 0, 0.8486], ["Ag", "4i", 0.414, 0, 0.182], ["Sb", "4i", 0.0604, 0, 0.9193], ["Sb", "4i", 0.3339, 0, 0.3655]], "relaxed_in": "r²SCAN+rVV10", "starting_structure": "a calculated one from the Alexandria database"}, "values": {"plasma_frequency_eV": 0.62, "rms_fermi_velocity_1e5_m_per_s": 3.19, "resistivity_times_mean_free_path_1e-16_ohm_m2": 474, "lowest_plasma_frequency_eV": 0.37, "highest_plasma_frequency_eV": 0.8, "resistivity_times_mean_free_path_along_best_axis_1e-16_ohm_m2": 344, "resistivity_times_mean_free_path_along_worst_axis_1e-16_ohm_m2": null}, "ground_state": {"method": "r²SCAN+rVV10", "program": "dft", "energy_above_hull_meV_per_atom": 87, "magnetic_order": "none"}, "notes_on_the_results": {"notes": ["The plasma frequency is 0.80 eV along b, 0.61 at 18° from c and 0.37 at 18° from the normal to the bc plane, with a root mean square of 0.62. On their own k-mesh, these sums have 0.045 states per eV and atom at the Fermi level.", "The resistivity times λ is 344 × 10⁻¹⁶ Ω m² along b, 406 at 19° from c and 1000 at 19° from the normal to the bc plane, with a harmonic mean of 474. A product of over 999 isn't given as a value, since it is only rough, and the k-mesh's noise can make it far too low.", "In this method it has few carriers, whose number rests on a slight overlap of the bands, so these figures are only rough.", "The remaining notes are on the crystal's structure and ground state.", "The ground state's bands, in r²SCAN+rVV10, touch or overlap only slightly, and that functional can close a real gap."]}, "run_times": {"this_property": ["r²SCAN+rVV10 single point with band energies, 5 runs (10 atoms, 180 k-points): from 14 s (bands at 69 k-points) to 21 s (bands at 320 k-points) on 16 vCPUs, summing to 82 s.", "BoltzTraP2, band interpolation and Boltzmann transport, 3 runs (10 atoms, 3 bands): from 2 s (69 irreducible k-points) to 3 s (516 irreducible k-points) on 4 vCPUs (AMD EPYC), summing to 8 s.", "Together these used 22 vCPU-minutes."]}}